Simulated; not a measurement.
{"formula": "IrV2S6", "space_group": "P-1", "property": "Mössbauer parameters", "of": {"nucleus": "193Ir"}, "method": {"name": "r²SCAN+rVV10", "program": "dft", "known_error": "These runs use the DFT code's usual PAW data, as the ground state did."}, "notes": ["The hyperfine field rests on the calculated magnetic order, leaves out its orbital and dipolar parts, which can be as large, and isn't given as a value. It has hardly been tested at this nucleus, and may be several times off.", "Spin–orbit coupling is left out, which can move the gradients at and beside Ir. In our tests it moved some heavy elements' by next to nothing, and Bi's in Bi₂Se₃ by over half.", "The gradients are those of the magnetic state, whose order, uneven filling of the orbitals or slight distortion can give a site a gradient or an asymmetry that the structure's symmetry forbids.", "The remaining notes are on the crystal's structure and ground state.", "Without a U, the gap in r²SCAN+rVV10 of a compound with moments on an open d shell can be several times too narrow.", "r²SCAN+rVV10 can choose the wrong magnetic order, or give one to a crystal that really has none."], "structure": {"cell": {"a": 6.743, "b": 7.71, "c": 7.74, "alpha": 65.91, "beta": 77.1, "gamma": 64.33}, "sites": [["Ir", "2i", 0.2434, 0.0136, 0.4773], ["V", "2i", 0.0782, 0.7005, 0.7991], ["V", "2i", 0.3597, 0.3344, 0.1651], ["S", "2i", 0.032, 0.576, 0.1667], ["S", "2i", 0.1244, 0.7551, 0.4912], ["S", "2i", 0.2377, 0.9055, 0.8162], ["S", "2i", 0.2795, 0.0838, 0.1477], ["S", "2i", 0.3912, 0.2338, 0.489], ["S", "2i", 0.4535, 0.4425, 0.8447]], "relaxed_in": "r²SCAN+rVV10", "starting_structure": "a calculated one from the Alexandria database"}, "values": {"sites": {"Ir": {"isomer_shift_mm_per_s": -0.44, "quadrupole_splitting_mm_per_s": 1.66, "Vzz_1e21_V_per_m2": 10.5, "asymmetry": 0.38, "Vzz_axis": "at 63° to its shortest bond (to S)", "contact_hyperfine_field_T": null}}}, "ground_state": {"method": "r²SCAN+rVV10", "program": "dft", "energy_above_hull_meV_per_atom": 61, "magnetic_order": "antiferromagnetic", "kind_of_order_is_decided_in_this_method": false}, "notes_on_the_results": {"notes": ["The parameters are for atoms at rest. Velocities are for the γ ray of 73 keV. The splitting has the sign of eQVzz, for the ground level's tabulated quadrupole moment Q of +751 mb (Stone, IAEA, INDC(NDS)-0833, 2021).", "At Ir the calculation gives a contact hyperfine field of size 3.0 T.", "By Löwdin's projections in the DFT code, Ir's d orbitals hold 7.75 electrons, and dxy + dx²−y² − (dxz + dyz)/2 − dz² is +0.03, with z along the axis of Vzz. These counts move charge from anions to cations, so they compare only between sites with like neighbours, and to about 0.03 electron. A positive imbalance makes Vzz more positive, but uneven p orbitals, which aren't counted, often outweigh it.", "The isomer shift is against Ir metal, from the density at the nucleus by a straight line that is fitted to the measured shifts of 7 sites. So few sites make the known error itself unsure, and five of them are complex ions, which we calculated in salts of our own choice.", "The remaining notes are on the crystal's structure and ground state.", "The crystal's relaxation began in space group C2/m with 9 atoms in the primitive cell, and didn't keep that symmetry."]}, "run_times": {"this_property": ["r²SCAN+rVV10 single point with electric field gradients (36 atoms, 192 k-points, spin-polarised): 7.7 min on 16 vCPUs (Intel Xeon).", "r²SCAN+rVV10 single point (36 atoms, 192 k-points, spin-polarised): 19 min on 16 vCPUs (AMD EPYC).", "Together these used 7.0 vCPU-hours."]}}